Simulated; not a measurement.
{"formula": "ZrO2", "space_group": "Pca2_1", "property": "a dopant's or impurity's charge states, levels and formation energy", "of": {"defect": "Y on Zr's site"}, "series": ["Guests on Zr's site in ZrO2 (Pca2_1)", "Y on Zr's site in different crystals"], "results": {"r²SCAN": {"method": {"name": "r²SCAN supercell at one k-point, searched from several starting structures in PBEsol, corrected for its size, and set against HSE06's band edges, with the energies of the states that are stable or nearly so from a larger supercell of 192 atoms", "program": "VASP 6.6.1 for the supercells and the alignment of the band edges, and our DFT code for the host's permittivities, gap in HSE06 and competing phases, with our own scripts for the search, the relaxations and the size correction", "known_error": "As it's run here, 23 levels of single acceptors were 0.20 eV from measured ones on average, or 48% of their mean depth, and mostly too deep. It gave no value for 1 more, which may be the harder ones. The tests of the method as it's run here weren't blind: the calculation, and our rules for which values count, were refined after results on those cases had been seen, though nothing was fitted to them. With earlier builds and no larger supercell, a blind test missed our pass mark on 15 acceptors, whose depths were 0.20 eV from measured ones on average (75% of the mean depth), and mostly too large. Localised holes have come out as much as 0.8 eV too deep, which for Zn in Ga₂O₃ was 108% of the measured depth. Formation energies were checked only for 8 interstitial 3d metals in Si, and were 0.43 eV (16%) from measured ones on average, and mostly too low.", "formation_energies": "They are VASP's, all lowered by 0.02 eV, which is our DFT code's difference from it on single points at a charge of −1, each with its own elements. That is because VASP's PAW files here are lighter."}, "values": {"host_band_gap_in_HSE06_eV": 5.5, "stable_charges": [1, 0, -1], "transition_levels": [{"charges": "+1/0", "rests_on": "the carrier's orbital in the distorted cell without it, which avoids self-interaction", "above_valence_band_eV": 0.67, "below_conduction_band_eV": 4.83}, {"charges": "0/-1", "rests_on": "the carrier's orbital in the distorted cell without it, which avoids self-interaction", "above_valence_band_eV": 0.73, "below_conduction_band_eV": 4.77, "kind": "hole localised at the defect"}], "formation_energy_with_fermi_level_at_valence_band_top_eV": {"+1": 1.33, "0": 2.0, "-1": 2.73}, "formation_energy_with_fermi_level_in_mid_gap_eV": -0.02, "growth_for_these_energies": {"favours_the_defect": "most", "chemical_potentials_from_elements_at_0_K_eV": {"Y": -8.41, "Zr": -8.99}, "in_equilibrium_with": ["O₂ gas at 1000 K and 1 bar", "solid Y₂Zr₄O₁₁ from our own calculations"]}, "unpaired_electrons": {"+1": 0, "0": 1, "-1": 0}, "capture_of_a_carrier": {"charge_before": 0, "captures": "electron", "zero_phonon_line_eV": 4.77, "relaxation_energy_eV": 1.07, "mean_phonon_energy_meV": 55, "huang_rhys_factor": 19.5, "classical_barrier_to_nonradiative_capture_eV": 3.19, "emission_peak_if_radiative_eV": 3.69, "emission_width_at_300_K_eV": 0.64}, "further_charges_may_be_stable": true}, "bader_charges": {"method": "Bader's partition of r²SCAN's density in our DFT code, on VASP's structures and spins, in units of e. They are usually much smaller than formal charges.", "by_the_cell's_charge": {"+1": {"guest": 2.23, "atom_that_it_replaces": 2.69, "nearest_neighbours": [{"element": "O", "count": 7, "mean_charge": -1.18, "in_the_perfect_crystal": -1.35}]}, "−1": {"guest": 2.25, "atom_that_it_replaces": 2.69, "nearest_neighbours": [{"element": "O", "count": 7, "mean_charge": -1.36, "in_the_perfect_crystal": -1.35}]}}}, "second_code": {"method": "Our DFT code repeated the stable states in r²SCAN as single points on VASP's structures and spins, with its own PAW files and its own energies of the elements. It then searched each for a lower electronic state, with the spin free and the atoms held. The structures, the band edges, any change in a larger supercell and any hydrogen-like estimate are taken from the first calculation, so those aren't checked. For a localised carrier only the closed shell at its structure was repeated, since its energy is taken from that.", "levels_above_valence_band": {"(+1/0)": {"VASP_eV": 0.67, "dft_eV": 0.71, "difference_as_percent_of_the_gap": 0.8}, "(0/−1)": {"VASP_eV": 0.73, "dft_eV": 0.73, "difference_as_percent_of_the_gap": 0.0}}, "formation_energy_from_the_elements_in_mid_gap": {"VASP_eV": 0.59, "dft_eV": 0.57, "difference_as_percent": -3.2}, "search_by_charge": {"+1": "It found no state more than 0.05 eV lower.", "−1": "It found no state more than 0.05 eV lower."}}}, "HSE06": {"method": {"name": "HSE06 supercell at one k-point, with the atoms relaxed from where r²SCAN left them after a search in PBEsol, and corrected for its size, with r²SCAN's changes of energy in a larger supercell of 192 atoms", "program": "Our DFT code, after the semilocal runs in VASP 6.6.1, with our own scripts for the search, the relaxations and the size correction", "known_error": "As it's run here, 22 levels of single acceptors were 0.12 eV from measured ones on average, or 29% of their mean depth. It gave no value for 2 more, which may be the harder ones. The tests of the method as it's run here weren't blind: the calculation, and our rules for which values count, were refined after results on those cases had been seen, though nothing was fitted to them. It usually binds a localised hole less deeply than the study in r²SCAN does."}, "values": {"host_band_gap_eV": 5.53, "stable_charges": [1, -1], "transition_levels": [{"charges": "+1/-1", "above_valence_band_eV": 0.85, "below_conduction_band_eV": 4.68}], "further_charges_may_be_stable": true}}, "DD-RSH-CAM": {"method": {"name": "DD-RSH-CAM supercell at one k-point, with the atoms relaxed from where r²SCAN left them after a search in PBEsol, and corrected for its size, with r²SCAN's changes of energy in a larger supercell of 192 atoms", "program": "Our DFT code, after the semilocal runs in VASP 6.6.1, with our own scripts for the search, the relaxations and the size correction", "known_error": "As it's run here, 20 levels of single acceptors were 0.53 eV from measured ones on average, or 122% of their mean depth, and mostly too deep. We count that as a miss. It gave no value for 4 more, which may be the harder ones. The tests of the method as it's run here weren't blind: the calculation, and our rules for which values count, were refined after results on those cases had been seen, though nothing was fitted to them. Localised holes have come out over 1 eV too deep, which for Li in MgO is over 150% of the measured depth."}, "values": {"host_band_gap_eV": 6.48, "stable_charges": [1, -1], "transition_levels": [{"charges": "+1/-1", "above_valence_band_eV": 1.53, "below_conduction_band_eV": 4.95}], "further_charges_may_be_stable": true}}}, "formation_energy_from_the_elements_in_mid_gap": {"about": "The guest comes from its element at 0 K, and any atom that it replaces returns to its own, so no compound limits their chemical potentials. The Fermi level is in the middle of HSE06's gap, and each method has its own lowest charge there. The elements have r²SCAN's structures and magnetic orders in each method, but for weak moments and moves worth under 0.05 eV, and any change that r²SCAN found in a larger supercell is added in each. Unless it's noted otherwise, the r²SCAN and rev-vdW-DF2 values are VASP's, shifted by our DFT code's difference from it on single points in r²SCAN. The HSE06 value comes from the same code and supercells as its levels, with no dispersion forces. The rev-vdW-DF2 value comes from single points in VASP on r²SCAN's structures and spins, at each charge within 0.5 eV of the lowest in r²SCAN. HSE06's and rev-vdW-DF2's formation energies haven't been checked against measurements. HSE06's value rests on elemental Y and Zr, and a hybrid is poorly suited to a metal with partly filled d bands.", "r²SCAN": {"program": "VASP, shifted towards our DFT code", "charge": -1, "energy_eV": 0.57}, "HSE06": {"program": "our DFT code", "charge": -1, "energy_eV": 0.54, "by_charge_with_fermi_level_at_valence_band_top_eV": {"+1": 1.6, "−1": 3.3}}, "rev-vdW-DF2": {"program": "VASP, shifted towards our DFT code", "charge": -1, "energy_eV": 0.37}, "agreement": {"on_the_sign": "they agree", "spread_eV": 0.2, "spread_as_percent_of_the_mean_size": 41}}, "explaining_quantities": {"about": "These are for the first supercell, and the charges that came out stable, except those whose energy is only an estimate. Each functional relaxes from the last one's structure, and stops once it's predicted to gain under 8 meV more (16 in r²SCAN, after its first step), so distances may be a few hundredths of an Å off its own minimum, or still the last one's. One k-point can split bonds that should be equal, by as much as 6% for a soft centre in a narrow gap, and so a splitting of that size doesn't show a real distortion. A guest's move off its site may be false too. Orbitals are Kohn–Sham ones at the supercell's one k-point, which misses the band edges, and count from that functional's own valence-band top with no correction for the cell's charge, so they aren't transition levels. The nearest atoms needn't all be bonded.", "host_band_edges_on_r²SCAN's_structure_with_the_mean_potentials_aligned": {"r²SCAN": {"valence_band_top_eV": 0.0, "conduction_band_bottom_eV": 4.39}, "HSE06": {"valence_band_top_eV": -0.73, "conduction_band_bottom_eV": 4.77}}, "host_static_permittivity_in_r²SCAN_principal_values": [21.9, 27.6, 28.1], "r²SCAN": {"moments_and_shares": "within VASP's atomic spheres", "nearest_atoms_of_the_replaced_atom_Å": {"O": [2.04, 2.13, 2.14, 2.16, 2.16, 2.26, 2.26]}, "by_charge": {"+1": {"no_atom_moved_in_this_functional": true, "nearest_atoms_Å": {"O": [2.11, 2.14, 2.22, 2.27, 2.3, 2.3, 2.35]}, "guest_off_its_site_Å": 0.25, "largest_move_of_a_host_atom_Å": 0.91, "the_cell's_moment_μB": 0, "highest_filled_orbital": {"eV": -0.06, "percent_on_the_guest": 0}, "lowest_empty_orbital": {"eV": 3.44, "percent_on_the_guest": 1}}, "0": {"nearest_atoms_Å": {"O": [2.16, 2.23, 2.27, 2.27, 2.32, 2.35, 2.35]}, "guest_off_its_site_Å": 0.04, "largest_move_of_a_host_atom_Å": 0.21, "percent_of_the_trapped_carrier_on_the_guest": 2}, "-1": {"no_atom_moved_in_this_functional": true, "nearest_atoms_Å": {"O": [2.16, 2.22, 2.28, 2.28, 2.29, 2.34, 2.35]}, "guest_off_its_site_Å": 0.04, "largest_move_of_a_host_atom_Å": 0.15, "the_cell's_moment_μB": 0, "highest_filled_orbital": {"eV": -0.06, "percent_on_the_guest": 0}, "lowest_empty_orbital": {"eV": 4.45, "percent_on_the_guest": 0}}}}, "HSE06": {"moments_and_shares": "Hirshfeld's and Voronoi's, in our DFT code", "nearest_atoms_of_the_replaced_atom_Å": {"O": [2.04, 2.13, 2.13, 2.15, 2.16, 2.26, 2.29]}, "by_charge": {"+1": {"nearest_atoms_Å": {"O": [2.14, 2.22, 2.28, 2.29, 2.31, 2.36]}, "guest_off_its_site_Å": 0.25, "largest_move_of_a_host_atom_Å": 0.96, "the_cell's_moment_μB": 0, "highest_filled_orbital": {"eV": -0.07, "percent_on_the_guest": 0}, "lowest_empty_orbital": {"eV": 5.17, "percent_on_the_guest": 1}}, "-1": {"nearest_atoms_Å": {"O": [2.17, 2.23, 2.28, 2.29, 2.29, 2.35, 2.37]}, "guest_off_its_site_Å": 0.04, "largest_move_of_a_host_atom_Å": 0.16, "the_cell's_moment_μB": 0, "highest_filled_orbital": {"eV": -0.09, "percent_on_the_guest": 0}, "lowest_empty_orbital": {"eV": 5.59, "percent_on_the_guest": 0}}}}, "DD-RSH-CAM": {"moments_and_shares": "Hirshfeld's and Voronoi's, in our DFT code", "nearest_atoms_of_the_replaced_atom_Å": {"O": [2.04, 2.13, 2.17, 2.26, 2.32]}, "by_charge": {"+1": {"nearest_atoms_Å": {"O": [2.11, 2.13, 2.21, 2.27, 2.27, 2.34, 2.38]}, "guest_off_its_site_Å": 0.25, "largest_move_of_a_host_atom_Å": 1.0, "the_cell's_moment_μB": 0, "highest_filled_orbital": {"eV": -0.06, "percent_on_the_guest": 0}, "lowest_empty_orbital": {"eV": 6.29, "percent_on_the_guest": 1}}, "-1": {"nearest_atoms_Å": {"O": [2.16, 2.22, 2.26, 2.28, 2.3, 2.35, 2.39]}, "guest_off_its_site_Å": 0.05, "largest_move_of_a_host_atom_Å": 0.16, "the_cell's_moment_μB": 0, "highest_filled_orbital": {"eV": -0.07, "percent_on_the_guest": 0}, "lowest_empty_orbital": {"eV": 6.54, "percent_on_the_guest": 0}}}}}, "structure": {"host": {"relaxed_in": "r²SCAN", "relaxed_by": "our DFT code", "cell": {"a": 5.286, "b": 5.072, "c": 5.097}, "sites": [["Zr", "4a", 0.0306, 0.2335, 0], ["O", "4a", 0.1342, 0.4323, 0.3583], ["O", "4a", 0.2294, 0.9637, 0.7512]], "starting_structure": "a calculated one from the Materials Project"}, "defect_in_r²SCAN": {"supercell_vectors_Å": [[10.572, 0.0, 0.0], [5.286, -10.144, 0.0], [5.286, 0.0, -10.195]], "the_16_nearest_atoms_from_the_guest_by_charge_Å": {"+1": [["O", -1.41, -0.96, 1.24], ["O", 0.11, 1.88, -1.01], ["O", 1.39, -1.26, 1.18], ["O", 1.23, -1.22, -1.47], ["O", 0.67, 1.16, 1.86], ["O", -1.58, -0.85, -1.45], ["O", 1.56, 1.44, -0.99], ["O", -1.9, 1.77, 1.47], ["O", -0.75, -3.12, -0.84], ["Zr", -0.25, -2.23, 2.45], ["Zr", -2.6, -2.2, -0.15], ["Zr", 2.41, 0.18, 2.42], ["Zr", -0.23, -2.16, -2.7], ["Zr", 2.73, -2.18, -0.17], ["Zr", 2.4, 0.13, -2.79], ["O", -3.36, 1.23, -0.91]], "0": [["O", -0.89, 1.81, -0.77], ["O", -1.41, -1.06, 1.36], ["O", 1.16, -1.45, -1.3], ["O", 1.84, 1.06, -0.8], ["O", -1.61, -1.07, -1.28], ["O", 1.3, -1.41, 1.35], ["O", 0.73, 1.11, 1.94], ["O", -1.96, 1.64, 1.81], ["Zr", 2.35, -0.02, -2.54], ["Zr", -0.28, -2.37, -2.52], ["O", 0.58, 1.0, -3.28], ["Zr", -0.31, -2.39, 2.58], ["Zr", -2.62, -2.39, 0.03], ["Zr", 2.39, -0.12, 2.62], ["O", -0.83, -3.39, -0.69], ["Zr", 2.66, -2.37, 0.01]], "-1": [["O", -0.88, 1.8, -0.8], ["O", -1.42, -1.08, 1.31], ["O", 1.86, 1.03, -0.81], ["O", 0.62, 1.01, 1.95], ["O", 1.15, -1.45, -1.33], ["O", 1.32, -1.43, 1.31], ["O", -1.61, -1.08, -1.33], ["O", -2.04, 1.65, 1.78], ["Zr", 2.35, -0.02, 2.54], ["Zr", 2.35, -0.02, -2.57], ["Zr", -0.3, -2.39, 2.53], ["O", 0.57, 1.0, -3.31], ["Zr", -0.29, -2.37, -2.56], ["Zr", -2.62, -2.39, -0.01], ["Zr", 2.66, -2.37, -0.03], ["O", -0.84, -3.4, -0.74]]}}}, "notes": {"on all the methods": ["Charges from +1 to −1 were calculated, in a supercell of 96 atoms whose images lie 10.6 Å apart. There, at one mean-value k-point, away from Γ, VASP relaxed 59 defect structures with PBEsol, and then, with r²SCAN, the best at each charge that the defect held. A relaxation stops, often at its first step in the second functional, once it is predicted to gain under 4 meV more in the first or 8 meV in the second (16 after its first step), and that gain is counted. One that runs out of steps may have up to 50 meV left. The size correction (after Kumagai and Oba) uses a static permittivity of 22 to 28 by axis. Of the structures in PBEsol, 16 began from random distortions, at charges of +1 and −1, and ten of these came to no usable end. Where PBEsol left other forms near the best there, the lowest few were relaxed in r²SCAN too. Last, at +1, 16 in PBEsol began with two of the host's O atoms joined. That stage found no clearly lower state that is counted.", "The search didn't go past a charge of +1, at which two O are bonded to each other. Such a state can often take a further hole, so a higher charge may be stable.", "This Y has no valence electron left to give once the defect's charge is −1, so at +1 the further holes are on the host's atoms.", "Only the nearest neighbours are listed, so longer bonds may be left out.", "Every value leaves out spin–orbit coupling, which in r²SCAN hardly changes the host's gap.", "The host was relaxed with its symmetry kept. On a coarser k-mesh that both codes took, VASP's gap with the supercell's PAW files differs from our DFT code's in HSE06 by +0.004 eV (+0.1%), and in DD-RSH-CAM by +0.013 eV (+0.2%).", "DD-RSH-CAM's share of exact exchange comes from the electronic permittivity in r²SCAN, and wasn't made self-consistent. Fitted to the screening in the random-phase approximation on r²SCAN's bands, its inverse range is 1.49 Å⁻¹.", "The search can still miss a lower structure. In 91 settled defects of a random sample, twelve further random starting structures at each charge that they held lowered the least energy at some Fermi level by over 0.1 eV in 11, in r²SCAN's first supercell. The median of those falls was 0.4 eV (17% of the gap), and the largest 1.9 eV. Counting unstable charges too, 27 of 424 states fell by over 0.1 eV. This record's values include no such further random structures.", "To scale any error here, 0.1 eV is 1.8% of this crystal's gap in HSE06. The tests and other runs of ours that the methods' notes cite mostly used earlier builds of the programs."], "on r²SCAN": ["Aligned by the mean electrostatic potential, HSE06's valence-band top lies 0.73 eV below r²SCAN's, and its conduction-band bottom 0.38 eV above r²SCAN's, whose gap is 4.39 eV with the supercell's settings. Unless it is said below, a deep level stays put while those edges move, so its depth changes by that edge's shift.", "With r²SCAN, VASP also relaxed the states that are stable or nearly so in a larger supercell, of 192 atoms whose images lie 14.4 Å apart, and corrected them likewise. That changed their energies by −0.02 eV at +1, −0.01 eV at 0 with the hole trapped and −0.01 eV at −1. The results include those changes, while the structures and the relaxation that follows a capture are the first cell's. Any other charge takes the change of the nearest one that was repeated without a trapped carrier. Counting from the valence-band top, the first cell alone gave (+1/0) at 0.65 eV; (0/−1) at 0.74 eV.", "At the level (0/−1) the hole is localised on a pair of O that were 2.70 Å apart. Its energy is taken from the orbital that it empties, in the distorted cell with that orbital filled, since r²SCAN would spread it out, and moves with the valence-band top from r²SCAN to HSE06.", "At a charge of −1, it has 7 O at 2.16 to 2.35 Å, where Zr had 7 O at 2.04 to 2.27 Å. At a charge of +1, it has 7 O at 2.11 to 2.35 Å, where Zr had 7 O at 2.04 to 2.27 Å, and lies 0.3 Å off the site, and one O atom has moved 0.9 Å off its site, and two O have formed a bond of 1.51 Å. At a charge of 0 the defect has the localised hole. It is shared by two O, which close from 2.70 to 2.44 Å and hold 53% and 25% of its orbital.", "At a charge of 0 the defect can capture an electron from the conduction-band bottom, which frees 4.77 eV. The atoms then move, by 2.2 amu^½ Å in mass-weighted distance, and give 1.07 eV to phonons, so the emission peaks at 3.69 eV. Of that relaxation, 0.28 eV is the correction for the cell's size, mostly for the ions' polarisation beyond it. The motion and its forces are only those within the cell. By the forces that set off that motion, the phonons' mean energy is 55 meV, and so the Huang–Rhys factor is 19. That makes the band 0.57 eV wide at half its height in the cold, and 0.64 eV at 300 K. The two states' parabolas cross 3.2 eV up, which is the classical barrier to capture without light. Any error in HSE06's gap passes into these energies. Stiff modes rule the phonons' mean energy, so the Huang–Rhys factor is a lower bound. The electron is taken from its band's edge, though by this method it first traps itself in this crystal, by perhaps 0.28 eV, which would lower the zero-phonon line by as much. In our tests of an earlier version of this method in GaN, emission peaks were 0.15 to 0.9 eV too low, or 4 to 26% of its gap.", "By this method a hole also traps itself in the perfect crystal, by 0.52 eV, so no more than the rest of its depth binds it to the defect.", "O₂ is taken as no richer than at 1000 K and 1 bar, and all else is at 0 K. With the Fermi level less than 2.77 eV below the conduction-band bottom its energy is below zero, so it would form until it had pushed the Fermi level back.", "By this method, the last hole at a charge of +1 is bound hardly more deeply, if at all, than one that traps itself in the perfect crystal, which gains 0.52 eV with its self-interaction avoided. So it may belong or pass to the host, and that charge may not be stable. The charge 0 is stable by only 0.03 eV, which is within this method's error, so it may not be stable at all. Where Y has a partly filled d shell, its levels are less sure, since r²SCAN misplaces such a shell. HSE06 often makes so wide a gap too narrow, by a few tenths of an eV or, in the widest, by over 2 eV, so levels may lie further from one edge or both than is given, and one just inside the true gap may be missed. The edges' error also passes into the formation energies of charged states, and of those with a shallow or localised carrier.", "The chemical potentials rest on energies at 0 K in r²SCAN, by our DFT code, of the elements, the host and any competing phases, each relaxed within its symmetry and searched for lower magnetic states in small cells. Those phases were picked from lists of known and predicted crystals by earlier calculations and learned potentials' estimates, so one may have been missed. Unmeasured cells that seem to be only the host with a little of the guest weren't counted.", "The potentials depend on a compound of which our lists have no measured structure. If it isn't really so stable, the defect would usually cost less.", "Between the charges +1 and −1 this Y's Bader charge changes by only 0.02 e, so the carriers that make that difference probably lie mostly on the host's atoms."], "on HSE06": ["Our DFT code then relaxed the perfect cell and three of the defect's structures in HSE06, on the same lattice. The perfect cell's atoms moved by up to 0.02 Å, which gained 0.05 eV, and the defect's structures were given the same moves beforehand. The valence-band top and the gap of 5.53 eV are HSE06's by our DFT code for the crystal's own cell, whose atoms were relaxed likewise, but on a k-mesh and with its symmetry kept. That widened the gap by 0.03 eV.", "At each structure's end our DFT code searched for a lower electronic state, with the net spin free. The atoms were held in that search, so it can miss a state that is lower only once they have moved. For the states that count it found none more than 0.03 eV lower.", "With r²SCAN, VASP also relaxed the states that are stable or nearly so in a larger supercell, of 192 atoms whose images lie 14.4 Å apart, and corrected them likewise. That changed their energies by −0.02 eV at +1, −0.01 eV at 0 and −0.01 eV at −1. HSE06 wasn't run in that cell, and its energies at those charges are given the same changes. Any other charge takes the change of the nearest one that was repeated without a trapped carrier. Where its own hole is spread and not trapped, that state takes the change of the one without it.", "As the Fermi level rises through the gap, the defect's charge goes from +1 to −1. (+1/−1) lies 0.85 eV above the valence-band top and 4.68 eV below the conduction-band bottom. It takes more than one electron at once (negative U), and there the charge 0 lies 0.26 eV higher.", "Counting from the valence-band top, the study from r²SCAN's energies, in HSE06's gap of 5.50 eV on r²SCAN's structure, has (+1/0) at 0.66 eV; (0/−1) at 0.73 eV. That study's energy at a charge of 0 isn't plain r²SCAN's, whose self-interaction tends to spread a carrier. The trapped hole's energy is taken from its orbital, as calculated in the same structure without that carrier.", "At a charge of −1, it has 7 O at 2.17 to 2.37 Å, where Zr had 7 O at 2.04 to 2.29 Å.", "The defect's own relaxation in HSE06 gained 0.05 eV at +1, 0.02 eV at 0 and 0.01 eV at −1. With self-interaction taken out, the study in r²SCAN traps a hole 0.73 eV from the valence-band top, at a charge of 0. Methods can differ by half an eV or more on such a carrier, even on one structure.", "The following capture's numbers are only for information, and aren't settled, since one of its two states isn't counted as stable. At a charge of 0 the defect can capture an electron from the conduction-band bottom, which frees 4.94 eV. The atoms then move, by 2.4 amu^½ Å in mass-weighted distance, and give 1.29 eV to phonons, so the emission peaks at 3.65 eV. Of that relaxation, 0.30 eV is the correction for the cell's size, mostly for the ions' polarisation beyond it. The motion and its forces are only those within the cell. By the forces that set off that motion, the phonons' mean energy is 56 meV, and so the Huang–Rhys factor is 23. That makes the band 0.63 eV wide at half its height in the cold, and 0.71 eV at 300 K. The two states' parabolas cross 2.6 eV up, which is the classical barrier to capture without light. Any error in HSE06's gap passes into these energies. This capture is at the level (0/−1), 0.59 eV above the valence-band top and 4.94 eV below the conduction-band bottom. That isn't among the levels above, since the state at a charge of 0 misses being stable by 0.26 eV where it comes nearest. In that state, with one unpaired electron and 86% of the atoms' spin on two O, it has 7 O at 2.16 to 2.37 Å, where Zr had 7 O at 2.04 to 2.29 Å.", "HSE06 often makes so wide a gap too narrow, by a few tenths of an eV or, in the widest, by over 2 eV, so levels may lie further from one edge or both than is given, and one just inside the true gap may be missed."], "on DD-RSH-CAM": ["Our DFT code then relaxed the perfect cell and three of the defect's structures in DD-RSH-CAM, on the same lattice. The perfect cell's atoms moved by up to 0.06 Å, which gained 0.20 eV, and the defect's structures were given the same moves beforehand. The valence-band top and the gap of 6.48 eV are DD-RSH-CAM's by our DFT code for the crystal's own cell, whose atoms were relaxed likewise, but on a k-mesh and with its symmetry kept. That widened the gap by 0.08 eV. DD-RSH-CAM's share of exact exchange falls from 100% at short range to 20% at long range, which is the inverse of the crystal's electronic permittivity, and is half way between at 0.3 Å. Where a band edge is made of d levels whose shell isn't full, DD-RSH-CAM's gap can be far too wide: by 1 to 3 eV in the monoxides from MnO to NiO (Liu et al., 2020, J. Phys.: Condens. Matter 32, 015502). In our tests it is 0.7 eV too wide in TiO₂, whose shell is empty, and in LiCoO₂, whose cobalt has no moment, it is 6.5 eV where HSE06 gives 4.2.", "At each structure's end our DFT code searched for a lower electronic state, with the net spin free. The atoms were held in that search, so it can miss a state that is lower only once they have moved. For the states that count it found none more than 0.03 eV lower.", "With r²SCAN, VASP also relaxed the states that are stable or nearly so in a larger supercell, of 192 atoms whose images lie 14.4 Å apart, and corrected them likewise. That changed their energies by −0.02 eV at +1, −0.01 eV at 0 and −0.01 eV at −1. DD-RSH-CAM wasn't run in that cell, and its energies at those charges are given the same changes. Any other charge takes the change of the nearest one that was repeated without a trapped carrier. Where its own hole is spread and not trapped, that state takes the change of the one without it.", "As the Fermi level rises through the gap, the defect's charge goes from +1 to −1. (+1/−1) lies 1.53 eV above the valence-band top and 4.95 eV below the conduction-band bottom. It takes more than one electron at once (negative U), and there the charge 0 lies 0.16 eV higher.", "Counting from the valence-band top, the study from r²SCAN's energies, in HSE06's gap of 5.5 eV, has (+1/0) at 0.66 eV; (0/−1) at 0.73 eV. That puts (+1/0) 4.83 eV and (0/−1) 4.77 eV below HSE06's conduction-band bottom. That study's energy at a charge of 0 isn't plain r²SCAN's, whose self-interaction tends to spread a carrier. The trapped hole's energy is taken from its orbital, as calculated in the same structure without that carrier.", "At a charge of −1, it has 7 O at 2.16 to 2.39 Å, where Zr had 7 O at 2.03 to 2.33 Å. At a charge of +1, it has 7 O at 2.11 to 2.38 Å, where Zr had 7 O at 2.03 to 2.33 Å, and one O atom has moved 1.0 Å off its site, and two O have formed a bond of 1.45 Å.", "The defect's own relaxation in DD-RSH-CAM gained 0.10 eV at +1, 0.08 eV at 0 and 0.02 eV at −1. With self-interaction taken out, the study in r²SCAN traps a hole 0.73 eV from the valence-band top, at a charge of 0. Methods can differ by half an eV or more on such a carrier, even on one structure.", "The following capture's numbers are only for information, and aren't settled, since one of its two states isn't counted as stable. At a charge of 0 the defect can capture an electron from the conduction-band bottom, which frees 5.11 eV. The atoms then move, by 2.6 amu^½ Å in mass-weighted distance, and give 1.35 eV to phonons, so the emission peaks at 3.75 eV. Of that relaxation, 0.30 eV is the correction for the cell's size, mostly for the ions' polarisation beyond it. The motion and its forces are only those within the cell. By the forces that set off that motion, the phonons' mean energy is 55 meV, and so the Huang–Rhys factor is 25. That makes the band 0.64 eV wide at half its height in the cold, and 0.72 eV at 300 K. The two states' parabolas cross 2.6 eV up, which is the classical barrier to capture without light. Any error in DD-RSH-CAM's gap passes into these energies. This capture is at the level (0/−1), 1.37 eV above the valence-band top and 5.11 eV below the conduction-band bottom. That isn't among the levels above, since the state at a charge of 0 misses being stable by 0.16 eV where it comes nearest. In that state, with one unpaired electron and 76% of the atoms' spin on one O, it has 7 O at 2.16 to 2.36 Å, where Zr had 7 O at 2.03 to 2.33 Å."]}, "run_times": ["HSE06 single point, with a search for lower states, in our DFT code (96 atoms): 15 s on one H200.", "HSE06 relaxation, with a search for lower states, in our DFT code (96 atoms): 14 s on one H200.", "HSE06 band edges of the host in our DFT code (12 atoms): 16 s on 16 vCPUs (AMD EPYC).", "HSE06 relaxation of the host's own cell in our DFT code (12 atoms): 37 s on 8 vCPUs (AMD EPYC).", "HSE06 band edges of the host in our DFT code (12 atoms): 73 s on 8 vCPUs (Intel Xeon).", "HSE06 relaxation, with a search for lower states, in our DFT code, 3 runs (96 atoms): 558 to 3,413 s each on 8 vCPUs (AMD EPYC, Intel Xeon).", "DD-RSH-CAM single point, with a search for lower states, in our DFT code (96 atoms): 26 s on one H200.", "DD-RSH-CAM relaxation, with a search for lower states, in our DFT code (96 atoms): 19 s on one H200.", "DD-RSH-CAM band edges of the host in our DFT code (12 atoms): 26 s on 16 vCPUs (AMD EPYC).", "DD-RSH-CAM relaxation of the host's own cell in our DFT code (12 atoms): 79 s on 8 vCPUs (AMD EPYC).", "DD-RSH-CAM band edges of the host in our DFT code (12 atoms): 36 s on 8 vCPUs (AMD EPYC).", "DD-RSH-CAM relaxation, with a search for lower states, in our DFT code, 3 runs (96 atoms): 1,044 to 2,282 s each on 8 vCPUs (AMD EPYC, Intel Xeon).", "HSE06 single point, with a search for lower states, in our DFT code (96 atoms): 184 s on 8 vCPUs (AMD EPYC).", "DD-RSH-CAM single point, with a search for lower states, in our DFT code (96 atoms): 296 s on 8 vCPUs (AMD EPYC).", "HSE06 single point of a reference in our DFT code, 2 runs (2 atoms): 32 to 41 s each on 8 vCPUs (AMD EPYC).", "r²SCAN single point, with a search for lower states, in our DFT code, 4 runs (96 atoms): 55 to 124 s each on 8 vCPUs (AMD EPYC, Intel Xeon).", "r²SCAN single point of a reference in our DFT code, 2 runs (2 atoms): 8 to 11 s each on 8 vCPUs (AMD EPYC, Intel Xeon)."]}